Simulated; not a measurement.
{"formula": "BaNbS3", "space_group": "Pm-3m", "property": "plasma frequency and Fermi velocity", "method": {"name": "r²SCAN", "program": "The DFT code and BoltzTraP2 26.3.1", "known_error": "In our tests on 28 metals, its plasma frequencies missed the measured ones by 13% in the median and were mostly too high, most of all in the magnets Fe and FeSn, at 1.7 and 2.6 times the measured."}, "notes": ["BoltzTraP2 interpolated the bands from 85 irreducible k-points. The sums over the Fermi surface are at 300 K, without spin–orbit coupling. The plasma frequency is Drude's, unscreened. All electrons are taken to have one mean free path λ, which isn't calculated. Correlations that make electrons heavier are left out.", "These are the figures of the magnetic order that is given, and can change much with that order."], "caution": "The crystal's structure or ground state is in some doubt; see the notes after the results.", "values": {"plasma_frequency_eV": 4.06, "rms_fermi_velocity_1e5_m_per_s": 7.21, "resistivity_times_mean_free_path_1e-16_ohm_m2": 21.6}, "structure": {"cell": {"a": 4.879}, "sites": [["Ba", "1a", 0, 0, 0], ["Nb", "1b", 0.5, 0.5, 0.5], ["S", "3c", 0, 0.5, 0.5]], "relaxed_in": "r²SCAN", "starting_structure": "a calculated one from the Open Quantum Materials Database"}, "ground_state": {"method": "r²SCAN", "program": "dft", "energy_above_hull_meV_per_atom": 59, "magnetic_order": "ferromagnetic", "kind_of_order_is_decided_in_this_method": false}, "notes_on_the_results": {"notes": ["The mean plasma frequency is 2.92 eV for the majority spin and 2.81 eV for the minority spin, which add in squares. In these sums the two spins have 0.15 and 0.13 states per eV and atom, with root-mean-square velocities of 7.17 and 7.25 × 10⁵ m/s. With one relaxation time, the current's spin polarisation is 4%, in favour of the majority spin.", "The remaining notes are on the crystal's structure and ground state.", "Another structure of this formula, one from the Materials Project in space group P6_3/mmc, lies 41 meV per atom below the crystal.", "DFT often gives a metal weak moments that the real one lacks, so this one's may not be real."]}, "run_times": {"this_property": ["r²SCAN single point with band energies, 2 runs (5 atoms, 686 k-points, spin-polarised): 20 s (bands at 40 k-points) and 24 s (bands at 85 k-points) on 4 vCPUs (Intel Xeon).", "r²SCAN single point with band energies (5 atoms, 686 k-points, bands at 320 k-points, spin-polarised): 5 s on 16 vCPUs (AMD EPYC).", "BoltzTraP2, band interpolation and Boltzmann transport, 2 runs (5 atoms, 6 bands): 7 s (40 irreducible k-points) and 7 s (85 irreducible k-points) on 4 vCPUs (AMD EPYC).", "Together these used 5.2 vCPU-minutes."]}}